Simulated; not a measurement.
{"material": "amorphous SiO₂/largely crystalline HfO₂ with an oxide layer of La, at 3.6×10¹⁴ cations/cm²", "family": "thinner and thicker dipole layers between amorphous silica and largely crystalline hafnia", "design": {"dopant": "La", "codopant": null, "share": 50, "cations": 4}, "added_cations_1e14_per_cm2": {"La": 3.63}, "method": "Learned potentials made this structure. NEP89 quenched the two films, and PET-MAD relaxed them, and then, with every mass set to 25 u, melted the middle of the stack at 5000 K, held it at 3200 K for 4.5 ps, cooled it to 1400 K in 9 ps and then to 100 K, and relaxed it. r²SCAN at 500 eV (PAW, Γ point, dipole correction) then relaxed it for up to 12 steps, towards 0.12 eV/Å. Atoms tagged 0 stayed where the potentials put them, and those tagged 2 moved as one body. The undoped stacks' and crystalline oxides' values were calculated beforehand in the DFT code, with the same PAW files. A threshold shift is the vacuum step of a blank, which is the same stack with a layer of HfO₂, less this stack's. The blank's layer has as many cations as this one. What HSE06 adds to the blank is taken from a blank with eight. No cell was tested for whether bonds still join the silica to the hafnia.", "check_against_measurements": "At this dose the method failed its check. With La, Al and Y, mean shifts from the blank were 0.165 V off, where predicting no shift gives 0.166, though the three came out in the measured order. From the stack with no layer, which wasn't the check's zero, they were 0.05 V off. The measured values were interpolated or scaled from other doses, and the other elements and quantities are unchecked at this one. Measured with La alone, in other stacks: −55 mV for each 10¹⁴/cm² (Suarez-Segovia et al., IEEE Electron Device Letters), and −0.35 V from a cap of unknown dose (Sato et al., VLSI Symposium 2008).", "limits": "There is no silicon channel, gate metal or fixed charge, and the layer was put at the interface by hand. The potentials have no explicit long-range electrostatics. PET-MAD's energies favour large dipoles more than r²SCAN's do, so it probably exaggerates differences between layers. The slab's free faces can set its gap. The melt's height is fixed by an assumed volume for each oxide, which the added thickness mostly repeats.", "note": "This is one small glass. Its step scatters from glass to glass by 0.6 to 1.2 V, depending on the layer, so only the mean of many is a prediction. A state's shares are as the DFT code divides it among the atoms, and another division would give other shares.", "zero_of_the_shifts": "The blank only adds HfO₂ to HfO₂, which should shift nothing, yet its vacuum step lies 0.21 ± 0.05 V from that of the stack with no layer, for an unknown cause. So the zero of these shifts is unsure by about that much, and those from the blank were mostly more negative than the measured ones.", "threshold_shift_of_all_cells_V": {"mean": -0.358, "standard_error": 0.069, "cells": 128, "mean_from_the_stack_with_no_layer": -0.145}, "r2SCAN": {"vacuum_step_hafnia_less_silica_eV": -1.951, "slab_gap_eV": 3.917, "highest_filled_state_shares": {"O": 0.94, "Si": 0.03, "Hf": 0.0, "La": 0.03}, "lowest_empty_state_shares": {"O": 0.44, "Si": 0.0, "Hf": 0.55, "La": 0.01}, "threshold_shift_V": -0.42, "largest_force_left_eV_per_angstrom": 0.073, "dopants": {"La": {"effective_coordination_number": 4.39, "oxygen_bond_angstrom": 2.408, "share_of_its_oxygens_on_Si": 0.76, "share_of_its_oxygens_on_Hf": 0.47}}, "Si_O_Si_bridges": 39, "oxygens_on_one_Si": 18, "O_O_bonds": 0}, "structure_from_the_learned_potentials": {"cell_angstrom": [10.5, 10.5, 29.0], "elements": "O O Si O Si Si Si O O O O Si O O O O O O O Si O Si O Si O Si Si O O Si O Si O O O O O Si O O Si O Si Si O O Si O O O O Si Si O O O Si O Si O O O O O O O O Si O Si Si O O O O O Hf O O Hf Hf Hf O O Hf O O O O O Hf O O Hf Hf Hf Hf O O O O O Hf O Hf O O O Hf O O O O O O O Hf Hf Hf Hf Hf O Hf Hf O O O O O O Hf O O Hf O O O Hf O O Hf O O O O O O La La La La O O O", "tags": "1010111001001001011010101001001001000011101110100000010011100111011000101121211111112112222112121211112112212112222211111121211111112111122111111111111111", "positions_angstrom": [[3.513, 1.178, 10.213], [4.858, 1.587, 7.894], [5.075, 6.969, 9.734], [4.294, 5.002, 6.973], [2.306, 6.186, 14.351], [2.428, 0.548, 11.294], [3.016, 6.186, 11.657], [9.667, 4.363, 6.377], [8.791, 8.791, 8.521], [1.521, 9.858, 10.563], [9.619, 6.216, 8.041], [8.195, 3.984, 6.998], [7.555, 4.767, 11.02], [8.882, 0.385, 5.426], [7.023, 5.058, 6.642], [0.791, 5.796, 13.986], [2.601, 3.229, 6.161], [3.204, 10.234, 12.481], [9.78, 3.451, 10.678], [2.325, 1.642, 6.262], [2.615, 4.681, 12.041], [7.65, 1.052, 6.272], [4.455, 6.103, 10.941], [9.894, 7.629, 8.777], [7.194, 7.052, 12.382], [5.708, 5.776, 7.23], [1.197, 8.036, 6.501], [1.238, 4.515, 16.338], [0.794, 8.129, 8.099], [0.125, 5.529, 6.947], [5.887, 8.189, 10.41], [8.999, 10.402, 8.526], [2.305, 1.253, 7.865], [6.646, 1.078, 17.511], [0.942, 1.291, 5.519], [7.701, 0.554, 7.824], [5.988, 5.991, 8.817], [3.509, 1.893, 8.772], [7.526, 9.823, 11.554], [8.489, 5.032, 13.599], [7.288, 5.371, 12.524], [0.524, 9.231, 5.649], [6.603, 8.504, 11.84], [5.464, 10.148, 14.169], [9.269, 3.753, 16.555], [8.339, 3.732, 8.595], [0.279, 3.242, 16.097], [3.242, 3.494, 8.781], [4.696, 9.592, 7.338], [5.389, 7.23, 6.568], [7.774, 2.646, 6.219], [4.857, 0.524, 6.637], [4.173, 8.086, 7.246], [2.072, 7.145, 10.782], [3.883, 7.493, 8.739], [3.593, 0.827, 5.653], [8.258, 3.517, 10.214], [5.489, 1.243, 13.83], [1.016, 8.368, 11.067], [1.544, 5.079, 7.607], [6.196, 0.616, 5.738], [8.826, 1.294, 12.696], [1.815, 1.844, 12.02], [10.168, 7.754, 10.372], [0.556, 6.672, 5.88], [9.257, 0.419, 10.036], [0.84, 8.5, 12.661], [10.387, 0.167, 6.006], [2.803, 8.039, 6.385], [2.924, 4.26, 7.376], [8.247, 0.783, 11.266], [10.269, 0.291, 7.616], [5.082, 2.564, 19.97], [8.486, 0.974, 20.72], [6.141, 4.493, 21.75], [4.211, 6.408, 16.823], [1.866, 6.239, 22.727], [5.302, 6.542, 19.903], [8.939, 0.826, 16.558], [1.717, 9.506, 19.159], [5.984, 6.355, 17.905], [3.237, 4.585, 16.914], [2.278, 7.51, 15.367], [8.504, 8.011, 20.759], [9.551, 0.99, 22.505], [7.484, 2.814, 19.139], [0.168, 0.393, 18.714], [6.139, 0.992, 21.758], [8.337, 2.74, 22.852], [3.195, 7.991, 22.689], [7.029, 6.245, 21.132], [4.166, 9.568, 15.068], [3.109, 6.986, 13.124], [1.866, 9.736, 22.731], [4.152, 7.983, 20.83], [7.029, 2.741, 21.132], [1.406, 2.339, 19.008], [8.335, 6.235, 22.847], [6.921, 4.532, 17.337], [4.37, 3.034, 16.443], [6.893, 10.014, 15.012], [7.549, 7.332, 16.817], [9.553, 4.491, 22.492], [2.835, 0.905, 19.127], [5.738, 2.866, 17.937], [3.191, 0.988, 22.678], [0.114, 2.732, 21.789], [3.247, 4.94, 14.801], [7.029, 9.742, 21.135], [8.586, 4.493, 20.709], [2.848, 6.233, 20.86], [8.334, 9.736, 22.858], [0.113, 6.238, 21.791], [0.113, 9.736, 21.8], [6.138, 7.992, 21.759], [0.826, 4.486, 23.565], [3.766, 4.489, 20.48], [4.11, 0.93, 20.83], [7.306, 9.429, 16.867], [8.742, 4.489, 18.515], [2.299, 9.14, 13.834], [7.922, 9.656, 18.887], [9.551, 7.991, 22.501], [9.18, 7.773, 18.701], [3.193, 4.492, 22.677], [5.582, 9.035, 12.983], [0.418, 8.102, 19.434], [2.71, 9.674, 20.935], [5.973, 4.574, 13.109], [2.351, 4.078, 18.76], [3.648, 8.377, 16.832], [5.147, 9.765, 20.262], [0.826, 0.991, 23.574], [8.653, 1.156, 18.633], [9.961, 2.86, 18.956], [4.712, 4.628, 18.539], [9.83, 6.036, 17.845], [1.865, 2.738, 22.725], [0.825, 7.985, 23.572], [5.547, 8.609, 17.434], [0.303, 10.476, 16.47], [3.288, 8.211, 18.857], [7.674, 6.253, 19.178], [2.593, 2.755, 20.843], [2.004, 9.577, 17.145], [1.056, 2.027, 16.915], [10.417, 2.684, 14.63], [9.47, 6.168, 15.458], [4.232, 3.264, 13.302], [8.007, 1.962, 14.629], [0.422, 3.618, 12.492], [7.45, 2.117, 10.664], [9.56, 8.832, 16.868], [1.017, 10.31, 14.694]]}, "structure_after_r2SCAN": {"cell_angstrom": [10.5, 10.5, 29.0], "elements": "O O Si O Si Si Si O O O O Si O O O O O O O Si O Si O Si O Si Si O O Si O Si O O O O O Si O O Si O Si Si O O Si O O O O Si Si O O O Si O Si O O O O O O O O Si O Si Si O O O O O Hf O O Hf Hf Hf O O Hf O O O O O Hf O O Hf Hf Hf Hf O O O O O Hf O Hf O O O Hf O O O O O O O Hf Hf Hf Hf Hf O Hf Hf O O O O O O Hf O O Hf O O O Hf O O Hf O O O O O O La La La La O O O", "tags": "1010111001001001011010101001001001000011101110100000010011100111011000101121211111112112222112121211112112212112222211111121211111112111122111111111111111", "positions_angstrom": [[3.526, 1.142, 10.202], [4.858, 1.587, 7.894], [5.075, 6.965, 9.727], [4.294, 5.002, 6.973], [2.364, 6.05, 14.334], [2.472, 0.46, 11.289], [3.029, 6.111, 11.62], [9.667, 4.363, 6.377], [8.791, 8.791, 8.521], [1.535, 9.8, 10.554], [9.619, 6.216, 8.041], [8.195, 3.984, 6.998], [7.604, 4.739, 11.006], [8.882, 0.385, 5.426], [7.023, 5.058, 6.642], [0.849, 5.659, 13.971], [2.601, 3.229, 6.161], [3.247, 10.091, 12.438], [9.793, 3.35, 10.652], [2.325, 1.642, 6.262], [2.636, 4.598, 11.983], [7.65, 1.052, 6.272], [4.472, 6.07, 10.92], [9.894, 7.629, 8.777], [7.228, 7.008, 12.352], [5.708, 5.776, 7.23], [1.197, 8.036, 6.501], [1.293, 4.348, 16.331], [0.794, 8.129, 8.099], [0.125, 5.529, 6.947], [5.885, 8.179, 10.41], [8.999, 10.402, 8.526], [2.305, 1.253, 7.865], [6.71, 0.918, 17.524], [0.942, 1.291, 5.519], [7.701, 0.554, 7.824], [5.988, 5.991, 8.817], [3.509, 1.893, 8.772], [7.524, 9.8, 11.561], [8.524, 4.995, 13.576], [7.321, 5.333, 12.505], [0.524, 9.231, 5.649], [6.624, 8.461, 11.83], [5.49, 10.054, 14.184], [9.319, 3.568, 16.552], [8.339, 3.732, 8.595], [0.333, 3.08, 16.087], [3.242, 3.494, 8.781], [4.696, 9.592, 7.338], [5.389, 7.23, 6.568], [7.774, 2.646, 6.219], [4.857, 0.524, 6.637], [4.173, 8.086, 7.246], [2.074, 7.071, 10.758], [3.883, 7.493, 8.739], [3.593, 0.827, 5.653], [8.27, 3.474, 10.202], [5.502, 1.146, 13.831], [1.032, 8.305, 11.054], [1.544, 5.079, 7.607], [6.196, 0.616, 5.738], [8.828, 1.274, 12.675], [1.91, 1.751, 12.075], [10.17, 7.72, 10.372], [0.556, 6.672, 5.88], [9.258, 0.403, 10.038], [0.879, 8.407, 12.652], [10.387, 0.167, 6.006], [2.803, 8.039, 6.385], [2.924, 4.26, 7.376], [8.234, 0.758, 11.252], [10.269, 0.291, 7.616], [5.134, 2.393, 19.967], [8.554, 0.8, 20.708], [6.208, 4.31, 21.732], [4.268, 6.246, 16.81], [1.933, 6.056, 22.708], [5.364, 6.361, 19.888], [8.997, 0.637, 16.564], [1.783, 9.331, 19.144], [6.047, 6.185, 17.878], [3.296, 4.42, 16.888], [2.332, 7.361, 15.358], [8.574, 7.828, 20.742], [9.618, 0.808, 22.486], [7.536, 2.653, 19.13], [0.234, 0.229, 18.72], [6.206, 0.81, 21.739], [8.404, 2.558, 22.833], [3.263, 7.808, 22.67], [7.096, 6.062, 21.113], [4.199, 9.454, 15.07], [3.134, 6.876, 13.103], [1.933, 9.554, 22.712], [4.216, 7.798, 20.806], [7.096, 2.559, 21.114], [1.46, 2.16, 18.997], [8.402, 6.052, 22.829], [6.968, 4.356, 17.312], [4.414, 2.866, 16.452], [6.911, 9.922, 15.031], [7.623, 7.164, 16.816], [9.62, 4.308, 22.473], [2.9, 0.725, 19.112], [5.784, 2.696, 17.927], [3.259, 0.806, 22.659], [0.182, 2.55, 21.77], [3.3, 4.794, 14.77], [7.096, 9.56, 21.117], [8.656, 4.322, 20.696], [2.901, 6.046, 20.843], [8.402, 9.554, 22.839], [0.181, 6.055, 21.773], [0.18, 9.554, 21.782], [6.206, 7.81, 21.74], [0.893, 4.303, 23.546], [3.82, 4.304, 20.446], [4.17, 0.747, 20.812], [7.367, 9.27, 16.857], [8.796, 4.314, 18.484], [2.361, 9.009, 13.811], [7.981, 9.483, 18.878], [9.618, 7.808, 22.482], [9.245, 7.593, 18.675], [3.261, 4.31, 22.658], [5.612, 8.947, 13.0], [0.478, 7.931, 19.416], [2.776, 9.492, 20.924], [6.009, 4.525, 13.074], [2.419, 3.891, 18.746], [3.712, 8.216, 16.813], [5.215, 9.583, 20.25], [0.893, 0.808, 23.555], [8.714, 0.994, 18.62], [10.021, 2.696, 18.944], [4.771, 4.464, 18.525], [9.89, 5.859, 17.842], [1.932, 2.555, 22.706], [0.892, 7.802, 23.554], [5.612, 8.442, 17.399], [0.374, 10.305, 16.459], [3.359, 8.041, 18.846], [7.724, 6.073, 19.159], [2.647, 2.571, 20.829], [2.058, 9.402, 17.138], [1.106, 1.857, 16.897], [10.47, 2.555, 14.611], [9.546, 6.05, 15.428], [4.277, 3.161, 13.173], [8.043, 1.839, 14.65], [0.45, 3.508, 12.455], [7.433, 2.089, 10.649], [9.629, 8.652, 16.841], [1.072, 10.161, 14.687]]}, "run_times": ["melt and quench of 2 cells with the learned potential PET-MAD, 64 runs (154 atoms): 1,943 to 4,357 s each on 4 vCPUs (AMD EPYC, Intel Xeon).", "r²SCAN relaxation, 128 runs (154 atoms): 103 to 865 s each on 16 vCPUs (AMD EPYC, Intel Xeon).", "HSE06 single point, 4 runs (154 atoms): 361 to 417 s each on 16 vCPUs (AMD EPYC)."]}